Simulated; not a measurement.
{"film": "amorphous In–Ga–Zn oxide (In:Ga:Zn = 2:1:2)", "defect": "an added water molecule", "series": "Water molecules in amorphous In–Ga–Zn oxide (In:Ga:Zn = 2:1:2), from site to site", "method": "Plane-wave PAW DFT in our DFT code, at the one k-point (¼, ¼, ¼) and at the film's own fixed lattice. r²SCAN found the structures, with the middle of a smooth cutoff at 330 eV in the searches and then at 540 eV. HSE06, DD-PBE0 and HISS are single points at those structures, at 510 eV. DD-PBE0 has 1/ε∞ = 0.265 of exact exchange, by the film's calculated ε∞, and HISS is a double range-separated hybrid. An even number of electrons was relaxed without spin, and then tested for a lower magnetic state in r²SCAN, but not in the hybrids. \"HSE06, relaxed\" is no single point, but has each structure converged again in HSE06. At each charge DFT relaxed starting structures about the site. Where a first round of those gave a form of the wanted sort, with an even number of electrons, a learned potential proposed more. The lowest form of that sort was taken, which needn't be the lowest in the cell. Where hops were searched, it then settled, step by step, into any lower minimum that it reaches with its charge kept, either over less than 0.2 eV or, if that minimum is no hop away, by a way no higher than its lowest hop. The film wasn't annealed about it. Only the neutral molecule was searched, whole or split into two hydroxyls. For those, each H in turn was also tried on every O within 6 Å of the chosen one, so they needn't be neighbours. The first starts lay within about 3.5 Å of the chosen O, and were followed wherever they relaxed to. No dispersion correction was added, which would lower a molecule's energy in the film. Its turning and rattling are treated as harmonic vibrations, which is crude in a wide void. A formation energy counts from the free molecule at rest. The edges are from a 2×2×2 mesh through Γ. Electrons that spread over more than a quarter of the atoms are the band's, and give no value. Atoms' charges and spins, lengths and harmonic wavenumbers are r²SCAN's, the last with all but the defect's own atoms held. A free energy adds the ideal gases, those atoms' modes and an O₂'s spin states, less the chosen O's three modes for each O of the film that those atoms include or replace, and no other change in the film's vibrations or edges. To see whether the glass itself had relaxed, each of r²SCAN's forms was undone and relaxed, which can miss a gain. A form one hop away wasn't, and may include one. It's the end of a hop that was recorded, and others may end lower. In, Ga and Zn count as bonded to O, F or N within 2.65, 2.35 and 2.5 Å, and to Cl within 0.35 more. Two anions are bonded within 2.1 Å, or 2.3 with Cl. A metal's count of O leaves out an added O₂. Its bond to O is broken or made if it passes that length by 0.15 Å on both sides. Coordinates are in Å from the middle of the defect's anions, or from the O that has most of a lone hole, as are a form's distances to the chosen site and to other forms. The film's change leaves out any atom that is added or taken out, with its bonds.", "film's_making": "The film is modelled by 7 cubic, periodic and stoichiometric cells of 161 atoms, with no surface and no hydrogen of their own. A learned potential cooled each from a melt, at 10 K/ps from 1,900 to 700 K, at no pressure. 1 more of this film's cells was dropped for beginning to crystallise. r²SCAN relaxed the cells to zero pressure, though a cube keeps a shear stress of about 1 GPa, and aged them: it put a vacancy (neutral, and +2) or a proton at each O, or a hydride beside each metal atom, relaxed, undid that and relaxed again, and kept any form that was over 0.04 eV lower with no O–O or metal–metal bond. A wider search can still find lower ones. A sputtered or ALD film isn't made so, and its structure may differ.", "known_errors": "At 30 sites of ten such defects in three compositions, r²SCAN's search was repeated with up to twice the starts and other random shakes. Of their 55 forms, 51 kept their energy within 0.05 eV. The other four differed by 0.3 to 0.5 eV (20 to 35% of r²SCAN's mean gap), two each way, so a search can miss a lower form. In cells four times as large, relaxed again in r²SCAN at the lower cutoff and with no new search, 55 formation energies moved by 0.13 eV, and 39 levels by 0.12 (root mean squares; both about 9% of that gap). Those of charged added O, of two holes and of two trapped electrons moved by up to 0.5. At the same structures, 16 r²SCAN levels differed in VASP by 0.04 eV, and 47 formation energies by 0.08 (root mean squares; 3 and 6% of that gap).", "lab_check": "No energy or level of this defect in an amorphous film was compared with a measurement, so those and their trends with composition are unchecked. In crystals, the enthalpies of making Zn(OH)₂, GaOOH and In(OH)₃ from their metals' oxides and water vapour were compared with measured ones, at 298 K and with r²SCAN's harmonic modes. HSE06's were 20% off (0.14 eV for each H₂O; a root mean square), within our bar of 0.2 eV, DD-PBE0's 19%, HISS's 18% and r²SCAN's 6%. HSE06's changes between metals were off by 97% of the measured changes (0.2 eV), which misses our bar of 50%, mostly as it binds GaOOH's water too weakly. The other hybrids' were about as far off, and r²SCAN's by 25%.", "cell": {"atoms": "In28 Ga14 Zn28 O91", "side_Å": 12.74, "film's_density_g/cm³": 6.03}, "site": "cell 1, site 118, an O that was chosen beside its cell's widest void", "cell's_gap_eV": {"r²SCAN": 1.28, "HSE06": 2.4, "DD-PBE0": 3.24, "HISS": 3.3, "HSE06, relaxed": 2.45}, "charges": [{"charge": "0", "starting_structures": "173", "it_is": "two hydroxyls", "its_anions": [{"atom": "O", "its_metals_(and_how_many_O_each_has)": "Zn at 1.90 Å (4 O), In at 2.18 Å (5 O)", "Bader_charge_e": -1.31}, {"atom": "O", "its_metals_(and_how_many_O_each_has)": "Zn at 2.06 Å (5 O), Zn at 2.16 Å (5 O), Zn at 2.22 Å (5 O)", "Bader_charge_e": -1.26}], "hydrogen": [{"nearest_O_Å": 0.968, "next_O_Å": 2.11, "between_those_O_Å": 3.02, "nearest_O's_metals": "Zn at 2.06 Å (5 O), Zn at 2.16 Å (5 O), Zn at 2.22 Å (5 O)", "other_H_Å": 4.46, "Bader_charge_e": 0.56}, {"nearest_O_Å": 0.99, "next_O_Å": 1.64, "between_those_O_Å": 2.63, "nearest_O's_metals": "Zn at 1.90 Å (4 O), In at 2.18 Å (5 O)", "other_H_Å": 4.46, "Bader_charge_e": 0.62}], "from_the_chosen_site_Å": 2.29, "film's_change": {"furthest_move": "O by 1.15 Å", "move_over_0.5_Å": "2 O, 2 In and 1 Zn", "bonds_broken": "2 In–O, 2 Ga–O and 1 Zn–O", "bonds_made": "3 In–O, 1 Ga–O and 1 Zn–O"}, "its_own_atoms'_wavenumbers_cm⁻¹": [3666, 3156, 1112, 910, 883, 758, 539, 386, 371, 311, 261, 192], "formation_energy_eV": {"r²SCAN": -0.81, "HSE06": -0.49, "DD-PBE0": -0.52, "HISS": -0.59, "HSE06, relaxed": -0.5}, "to_add_for_a_free_energy_eV": {"against": "0.01 bar of H₂O", "100 °C": 0.84}, "lowest_form_of_the_other_sort": {"it_is": "a whole molecule", "its_anions": [{"atom": "O", "its_metals_(and_how_many_O_each_has)": "Zn at 2.05 Å (5 O), In at 2.37 Å (6 O)", "Bader_charge_e": -1.32}], "hydrogen": [{"nearest_O_Å": 1.064, "next_O_Å": 1.41, "between_those_O_Å": 2.46, "nearest_O's_metals": "Zn at 2.05 Å (5 O), In at 2.37 Å (6 O)", "other_H_Å": 1.699, "Bader_charge_e": 0.63}, {"nearest_O_Å": 0.999, "next_O_Å": 1.62, "between_those_O_Å": 2.59, "nearest_O's_metals": "Zn at 2.05 Å (5 O), In at 2.37 Å (6 O)", "other_H_Å": 1.699, "Bader_charge_e": 0.64}], "from_the_chosen_site_Å": 2.69, "film's_change": {"furthest_move": "Zn by 0.63 Å", "move_over_0.5_Å": "1 Zn, 1 Ga, 1 In and 1 O", "bonds_broken": "1 In–O, 1 Ga–O and 2 Zn–O", "bonds_made": "1 Ga–O and 2 Zn–O"}, "atoms_within_3.5_Å_xyz": "O 0.00 0.00 0.00; H -0.98 0.02 0.17; H 0.37 -1.00 0.06; Zn 1.22 0.83 1.43; In 1.15 1.05 -1.79; O 1.09 -2.21 0.08; O -2.44 0.08 0.88; O -0.22 -0.33 -2.64; O 2.15 1.67 -0.13; O 0.20 -0.04 2.87; Ga -1.57 -0.43 2.53; O 2.49 -0.78 -1.84; O 0.23 2.61 1.87; In 0.99 -2.22 -2.22; Zn -0.62 3.27 0.17; O 0.08 2.87 -1.72; O -1.87 -2.25 1.80; O 3.06 -0.16 1.65", "its_own_atoms'_wavenumbers_cm⁻¹": [3010, 1984, 1562, 1209, 989, 938, 397, 350, 259], "formation_energy_eV": {"r²SCAN": -0.55, "HSE06": -0.3, "DD-PBE0": -0.32, "HISS": -0.4, "HSE06, relaxed": -0.3}, "to_add_for_a_free_energy_eV": {"against": "0.01 bar of H₂O", "100 °C": 0.83}}}], "two_hydroxyls_over_the_whole_molecule_eV": {"r²SCAN": -0.26, "HSE06": -0.19, "DD-PBE0": -0.2, "HISS": -0.2, "HSE06, relaxed": -0.2}, "notes": ["At charge 0, the film doesn't go back once the defect is undone, but in r²SCAN stays 0.12 eV over where it began.", "In the form of the other sort, the film doesn't go back once the defect is undone, but in r²SCAN stays 0.10 eV over where it began."], "note_on_the_runs": "A run of rough relaxations has up to four, with the time of all and the steps of the longest.", "run_times": ["rough r²SCAN relaxations of a search, in our DFT code, 46 runs (161 to 164 atoms): 300 to 1,929 s each on 4 vCPUs (AMD EPYC, Intel Xeon).", "relaxations with a learned potential, and not DFT (164 atoms): 6 s on one shared H100.", "r²SCAN relaxation and single point, in our DFT code, 4 runs (161 to 164 atoms): 162 to 528 s each on 8 vCPUs (AMD EPYC, Intel Xeon).", "single points in HSE06, DD-PBE0, HISS, with the search for lower states, in our DFT code, 2 runs (164 atoms): 52 s each on one H100.", "HSE06 relaxation and single point, in our DFT code, 2 runs (164 atoms): 28 to 66 s each on one H100.", "r²SCAN force constants by finite differences, in our DFT code, 3 runs (161 to 164 atoms): 460 to 2,356 s each on 8 vCPUs (AMD EPYC, Intel Xeon).", "the molecule H₂O in each method, with its modes, in our DFT code (3 atoms): 156 s on 8 vCPUs (AMD EPYC).", "rough r²SCAN relaxations of a search, in our DFT code (161 atoms): 8 s on one H200.", "r²SCAN relaxation and single point, in our DFT code (161 atoms): 17 s on one H200.", "single points in HSE06, DD-PBE0, HISS, with the search for lower states, in our DFT code (161 atoms): 44 s on one H200.", "HSE06 relaxation and single point, in our DFT code (161 atoms): 26 s on one H200.", "single points in r²SCAN, HSE06, DD-PBE0, HISS, with the search for lower states, in our DFT code (161 atoms): 134 s on one H200.", "single points in HSE06, with the search for lower states, in our DFT code (161 atoms): 34 s on one H200."]}